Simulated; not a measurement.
{"formula": "C2H4NaO6P", "space_group": "P2/c", "property": "band gap under pressure", "method": {"name": "r²SCAN+rVV10, from cells of slightly less and more volume with the shape and atoms relaxed, at 0 K", "program": "dft", "known_error": "In our tests of r²SCAN on nine mostly stiff crystals without moments, the gap's dE/d ln V was on average 1.0 eV from the measured one and its dE/dP 7 meV per GPa, though a soft crystal's error per GPa can be many times that."}, "notes": ["Its molecules, chains or layers are only weakly bound to one another, so the modulus, and any slope per GPa, is rough.", "The remaining notes are on the crystal's structure and ground state.", "The gap in r²SCAN+rVV10 is typically 20 to 30% too narrow, by our tests."], "caution": "Some of these results are doubtful; see the notes after them.", "values": {"gap_slope_with_pressure_meV_per_GPa": 6.1, "gap_slope_with_log_volume_eV": -0.14, "least_direct_gap_slope_with_log_volume_eV": -0.02, "hydrostatic_bulk_modulus_GPa": 23.6}, "structure": {"cell": {"a": 9.744, "b": 5.246, "c": 14.441, "beta": 130.31}, "sites": [["Na", "2a", 0, 0, 0], ["Na", "2f", 0.5, 0.3064, 0.25], ["H", "4g", 0.1062, 0.4783, 0.4555], ["H", "4g", 0.2436, 0.0966, 0.747], ["H", "4g", 0.2545, 0.3071, 0.8478], ["H", "4g", 0.4366, 0.2036, 0.4293], ["C", "4g", 0.1464, 0.4753, 0.68], ["C", "4g", 0.2746, 0.2916, 0.7815], ["P", "4g", 0.3817, 0.1853, 0.5558], ["O", "4g", 0.0187, 0.3844, 0.8927], ["O", "4g", 0.1896, 0.3168, 0.1677], ["O", "4g", 0.222, 0.2675, 0.5427], ["O", "4g", 0.348, 0.2687, 0.4388], ["O", "4g", 0.4343, 0.0906, 0.0866], ["O", "4g", 0.4537, 0.3571, 0.8347]], "relaxed_in": "r²SCAN+rVV10", "starting_structure": "a measured one from the Crystallography Open Database"}, "ground_state": {"method": "r²SCAN+rVV10", "program": "dft", "energy_above_hull_meV_per_atom": 97, "band_gap_eV": 5.63, "magnetic_order": "none"}, "notes_on_the_results": {"notes": ["With 2% less and more volume (steps of 0.02 in ln V), and the shape and atoms relaxed, the pressure changes by +0.50 and −0.44 GPa, which is a bulk modulus of 23.6 GPa. Each 1% of volume changes a by 0.23%, b by 0.47% and c by 0.36%, and the angles too.", "The r²SCAN+rVV10 gap changes by +2 meV when squeezed and by −4 meV when stretched, so dE/d ln V is −0.14 eV and dE/dP is 6.1 meV per GPa.", "The least direct gap changes by −2 meV when squeezed and by −2 meV when stretched, so its dE/d ln V is −0.02 eV and its dE/dP is 0.8 meV per GPa. The two sides differ, so that slope is rough.", "A slope of under 1 eV in the volume is within the method's error, so even its sign is unsure."]}, "run_times": {"this_property": ["r²SCAN+rVV10 relaxation in a fixed cell, 9 runs (56 atoms, 72 k-points): from 24 s (1 step) to 81 s (9 steps) on 16 vCPUs (AMD EPYC), summing to 8.2 min.", "r²SCAN+rVV10 single point with band energies, 3 runs (56 atoms, bands at 38 k-points): from 17 s to 18 s (both of those: 16 k-points) on 16 vCPUs (AMD EPYC), summing to 53 s.", "Together these used 2.4 vCPU-hours."]}}